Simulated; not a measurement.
{"formula": "NiV2O6", "space_group": "Amm2", "property": "magnetic ground state among collinear orders", "method": {"name": "r²SCAN+U (U = 2.4 eV on Ni and 1 eV on V)", "program": "dft", "known_error": "On oxides and halides with a U in our tests, it told rightly whether a magnet has a net moment or is an antiferromagnet in 158 of 184, missed measured ordered moments by 0.3 μB on average, and gave an order to 10 of 11 that really have none. Its competing phases and elements may have used any of our builds. Put on one zero, their energies agreed within 0.13 meV per atom in nine of ten, but about one magnetic run in fifty ended in another state."}, "notes": ["The moments are spins alone, and a site's is that within a sphere whose radius is about 0.4 of its atom's shortest bond.", "A label such as O3 counts that element's sites, in the structure's order.", "In our tests on oxides of divalent Mn or Ni, the gap in r²SCAN with a U was mostly too narrow, by up to 1.8 eV."], "caution": "Some of these results are doubtful; see the notes after them.", "values": {"magnetic_order": "antiferromagnetic", "kind_of_order_is_decided_in_this_method": true, "net_moment_μB_per_formula_unit": 0.0, "site_moments_μB": {"Ni": [1.67, -1.67], "O3": [0.03, -0.03]}, "list_of_orders": [{"order": "the ground state's order (spins opposed in all of the Ni–Ni pairs at 5.15 Å, half at 5.39 Å and all at 5.43 Å)", "energy_meV_per_magnetic_atom": -1.7}, {"order": "spins opposed in none of the Ni–Ni pairs at 5.15 Å, half at 5.39 Å and all at 5.43 Å", "energy_meV_per_magnetic_atom": -1.5}, {"order": "spins opposed in none of the Ni–Ni pairs at 5.15 Å, all at 5.39 Å and none at 5.43 Å", "energy_meV_per_magnetic_atom": -0.2}, {"order": "parallel spins", "energy_meV_per_magnetic_atom": 0}]}, "structure": {"cell": {"a": 5.146, "b": 5.434, "c": 9.304}, "sites": [["Ni", "2a", 0, 0, 0], ["V", "2a", 0, 0, 0.384], ["V", "2b", 0.5, 0, 0.5135], ["O", "2a", 0, 0, 0.2083], ["O", "2b", 0.5, 0, 0.6821], ["O", "8f", 0.2428, 0.2218, 0.4513]], "relaxed_in": "r²SCAN+U (U = 2.4 eV on Ni and 1 eV on V)", "starting_structure": "a calculated one from the Alexandria database"}, "ground_state": {"method": "r²SCAN+U", "program": "dft", "energy_above_hull_meV_per_atom": 99}, "notes_on_the_results": {"notes": ["By their coarse meshes of k-points, the list's energies can be several meV off.", "Another structure of this formula, a measured one (COD 2002496) in space group P-1, lies 99 meV per atom below the crystal.", "Spins are opposed in all of the Ni–Ni pairs at 5.15 Å and in half at 5.39 Å. The spins form alternating (111) layers, 3.5 Å apart.", "This is the lowest state found from seven collinear starts. The list's distances and energies, per Ni, are from rougher runs with fewer k-points, on the structure relaxed from parallel spins. With the full k-points, and relaxed only where that promised a gain, this state lies 1.7 meV per Ni below parallel spins. Relaxing this order promised next to no gain, so its structure is the one to which the parallel start relaxed. The list leaves out further states, from +0.2 up."]}}